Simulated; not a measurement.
{"formula": "Cs2Rb2V2O7", "space_group": "C2/m", "property": "refractive index and optical absorption", "method": {"name": "r²SCAN by independent particles, moved to HSE06's gap, without excitons, local fields, phonons or spin–orbit coupling", "program": "dft", "known_error": "In our tests on 54 crystals with direct gaps over 1.2 eV, it missed the refractive index measured below the gap by 3% on average, while Abbe numbers were about a quarter too high, and absorption near the edge was often only half the measured."}, "notes": ["The onsets share the error of HSE06's gap. In our tests on 35 oxides of early transition metals to which it gave over 4 eV, HSE06's gap was always wider than the measured one, mostly an edge of absorption, by 1.0 eV on average.", "The remaining notes are on the crystal's structure and ground state.", "In a chromate or an alkali metal's vanadate, the gap in r²SCAN can be too wide, as four were by 15 to 23% in our tests."], "values": {"refractive_index_at_long_wavelengths": 1.77, "electronic_permittivity": 3.14, "refractive_index_at_589_nm": 1.81, "refractive_index_at_589_nm_by_polarisation": {"at 37° from c": 1.74, "along b": 1.83, "at 24° from a": 1.84}, "birefringence_at_long_wavelengths": 0.091, "birefringence_at_589_nm": 0.097, "abbe_number": 32, "onset_of_direct_absorption_at_1_per_μm_eV": 5.24, "onset_above_band_gap_eV": 0.12, "onset_of_direct_absorption_at_10_per_μm_eV": 5.29, "direct_absorption_at_589_nm_per_μm": 0, "efficiency_of_an_ideal_solar_cell_0.5_μm_thick_by_direct_absorption_percent": 0.0}, "structure": {"cell": {"a": 10.864, "b": 6.494, "c": 7.719, "beta": 103.21}, "sites": [["Cs", "4i", 0.3263, 0, 0.2964], ["Rb", "2a", 0, 0, 0], ["Rb", "2c", 0, 0, 0.5], ["V", "4i", 0.3703, 0, 0.8033], ["O", "2b", 0, 0.5, 0], ["O", "4i", 0.2272, 0, 0.8525], ["O", "8j", 0.1114, 0.2876, 0.3139]], "relaxed_in": "r²SCAN", "starting_structure": "a calculated one from the Open Quantum Materials Database"}, "ground_state": {"method": "r²SCAN", "program": "dft", "energy_above_hull_meV_per_atom": 0, "magnetic_order": "none"}, "notes_on_the_results": {"notes": ["Every transition is moved up by 1.22 eV, which makes the least direct gap 5.24 eV, as in HSE06. The band gap in HSE06 is 5.13 eV, and without phonons nothing is absorbed between the two.", "The transition across r²SCAN's least direct gap, at Γ, is weak: its Kane energy 2|p|²/m is 0.39 eV, as a mean over polarisations. That is summed over the 2 transitions within about 0.03 eV of the lowest. The first transition at that point whose mean Kane energy is 1 eV or more lies 0.20 eV higher. But absorption is strong just above that gap, so the transition across the least direct gap doesn't describe the edge.", "The polarisations' onsets lie close together: their spread, from where one reaches 1 per μm to where all do, is 0.07 eV.", "Up to 12 eV, the mean ε₂, smoothed by 0.1 eV, has 5 peaks, of which the lowest in energy and the most prominent are 4.2 at 5.6 eV, 3.7 at 6.6 eV, 4.3 at 8.3 eV and 5.2 at 9.8 eV."]}, "run_times": {"this_property": ["HSE06 single point with band energies (13 atoms, 18 k-points, bands at 5 k-points): 14 s on 16 vCPUs (Intel Xeon).", "r²SCAN single point with independent-particle optics (13 atoms, 72 k-points, 36-point k-mesh for the optics, 114 bands, k·p interpolation between the k-points): 50 s on 4 vCPUs (Intel Xeon).", "r²SCAN single point with independent-particle optics (13 atoms, 72 k-points, 1 k-point for the optics, 38 empty bands): 39 s on 4 vCPUs (Intel Xeon).", "Together these used 9.7 vCPU-minutes."]}}